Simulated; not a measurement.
{"molecule": "Hdmpd", "what": "The cross section and rate for the ionisation of 2,4-dimethyl-1,3-pentadiene by electrons, with its polarisability, in the gas", "formula": "C7H12", "smiles": "C=C(C)C=C(C)C", "about": "Each species is calculated as one molecule in vacuum, in its lowest form found. Molecules are chosen to fill series, and some have never been made.", "method": {"structure": "The lowest form found of the neutral, a singlet, from starts that the learned potential OrbMol-v2 proposed. It was relaxed in ωB97X-D3(BJ), in PySCF.", "cross_section": "The binary-encounter-Bethe (BEB) model of Kim and Rudd (Phys. Rev. A 50, 3954), a formula with no fitted constant, on the binding and kinetic energies of Hartree–Fock orbitals from PySCF 2.15.1. Those are in def2-TZVP. The level with the largest share (100%) of the orbital that ωB97X-D3(BJ)'s ion lacks is moved to ωB97M-V's vertical ionisation energy, as is any that lies above that, and the others keep Hartree–Fock's energies, which are often too deep. The rates depend strongly on those levels, so they're rougher than the peak. It's the total over all the ions that a collision gives, but leaves out excitation followed by autoionisation. Orbitals of like energies are listed together.", "on_G₀W₀'s_levels": "The same sum, on ωB97X-D3(BJ)'s orbitals in that basis, with their binding energies from PySCF's G₀W₀ (density-fitted, by analytic continuation), and with no level moved. Each estimates a band of the photoelectron spectrum, without spin–orbit coupling, though beyond about 20 eV a real band often breaks up into satellites. Levels that DFT puts deeper than 40 eV only keep DFT's energies, and are marked so. A level's make-up is Löwdin's, in the free atoms' orbitals.", "dipole_and_polarisability": "ωB97M-V without its VV10 term, in PySCF, with all electrons in x2c-TZVPPall and diffuse functions. The polarisability is the electronic part alone, from the dipole in small static fields."}, "checks_against_measurements": ["On 13 measured peak cross sections of main-group molecules (etchants, CO2 and halides of Si, Ga, Ge and Sn), BEB on Hartree–Fock's levels is off by a mean of 1.54 Å² (20.6%), and it misses the limits that were set beforehand (20% in values, 50% in their differences, and 85% of those with the right sign). Its mean signed error is -9.8%, and its largest is 3.71 Å². Its differences between related molecules are 38% off, and 10 of the 11 that are clearly not zero have the right sign. On those 13, BEB on G₀W₀'s levels is off by 22.7%, and misses the limits too. On 7 more (alcohols, oxides of nitrogen and C2H2), which are too few to judge, the two are off by 12.5% and 20.6%, or 16.1% and 19.5% with a rough value for SiMe4.", "The rates, and the cross sections away from the peak, aren't checked.", "On 240 measured photoelectron bands up to 20 eV, of 50 small closed-shell molecules with no metal (matched in order), G₀W₀ is off by a mean of 0.24 eV (1.6%) and at most 1.0 eV, which passes the limit of 3% that was set beforehand. On 58 measured first bands of closed shells, many with heavy atoms, G₀W₀ is off by a mean of 0.15 eV (1.3%) and at most 0.5 eV, which passes the limit of 3% that was set beforehand. Radicals' aren't checked.", "On 16 measured polarisabilities (of hydrides, halides, three metallocenes and OsO4), ωB97M-V is off by a mean of 0.31 Å³ (3.6%), which passes the limit of 6% that was set beforehand, as do its trends. Its mean signed error is -2.2%, and its largest is 0.93 Å³. Its differences between related molecules are 11% off, and 23 of the 23 that are clearly not zero have the right sign."], "vertical_ionisation_energy_eV": {"ωB97M-V": 8.33, "PBE0-D3(BJ)": 8.17, "r²SCAN-D4": 8.07, "B2GP-PLYP-D3(BJ)": 8.38, "CCSD(T)": 8.62}, "Hartree–Fock_orbitals_[binding_eV,kinetic_eV,electrons]": [[8.6, 29.5, 2, "moved to the ionisation energy"], [10.4, 28.5, 2], [12.6, 37.0, 2], [13.5, 34.9, 2], [14.0, 31.3, 4], [14.5, 26.9, 2], [15.1, 28.0, 4], [15.6, 28.9, 2], [16.1, 24.7, 2], [17.0, 28.4, 4], [18.7, 33.1, 2], [20.8, 37.7, 2], [25.1, 37.9, 4], [25.5, 34.9, 2], [28.7, 38.5, 2], [30.2, 38.5, 2], [305.4, 435.9, 14]], "BEB_cross_section_Å²": {"10 eV": 0.367, "12 eV": 0.997, "15 eV": 2.28, "20 eV": 5.95, "30 eV": 11.6, "50 eV": 16.3, "70 eV": 17.3, "100 eV": 16.8, "200 eV": 13.3, "500 eV": 7.74, "1000 eV": 4.68}, "its_peak": {"eV": 74, "Å²": 17.3}, "BEB_rate_coefficient_for_Maxwellian_electrons_m³_per_s": {"kT = 2 eV": {"value": 5.4e-16, "with_the_methods'_highest_and_lowest_ionisation_energies": [4.7e-16, 6.1e-16]}, "kT = 3 eV": {"value": 3.7e-15, "with_the_methods'_highest_and_lowest_ionisation_energies": [3.4e-15, 4e-15]}, "kT = 5 eV": {"value": 2.3e-14, "with_the_methods'_highest_and_lowest_ionisation_energies": [2.2e-14, 2.3e-14]}, "kT = 10 eV": {"value": 1.2e-13, "with_the_methods'_highest_and_lowest_ionisation_energies": [1.1e-13, 1.2e-13]}}, "on_G₀W₀'s_levels": {"G₀W₀_levels_[binding_eV,kinetic_eV,electrons,make-up]": [[8.6, 31.4, 2, "90% C 2p"], [10.1, 30.4, 2, "87% C 2p"], [11.7, 37.9, 2, "78% C 2p, 20% H 1s"], [12.5, 35.7, 2, "74% C 2p, 24% H 1s"], [13.1, 32.2, 4, "64% C 2p, 34% H 1s"], [13.7, 27.5, 2, "59% C 2p, 38% H 1s"], [14.2, 29.3, 4, "64% C 2p, 31% H 1s"], [14.5, 28.8, 2, "70% C 2p, 26% H 1s"], [15.0, 24.8, 2, "69% C 2p, 25% H 1s"], [15.7, 28.6, 4, "71% C 2p, 23% H 1s"], [16.9, 33.6, 2, "50% C 2p, 29% H 1s"], [18.6, 38.5, 2, "49% C 2p, 28% C 2s"], [22.0, 38.8, 4, "46% C 2s, 27% C 2p"], [22.5, 35.7, 2, "47% C 2s, 31% H 1s"], [24.7, 39.1, 2, "63% C 2s"], [25.8, 39.0, 2, "74% C 2s"], [279.4, 435.4, 14, "99% C 1s", "DFT's"]], "BEB_cross_section_Å²": {"10 eV": 0.27, "12 eV": 0.931, "15 eV": 2.69, "20 eV": 7.03, "30 eV": 13.3, "50 eV": 18.3, "70 eV": 19.2, "100 eV": 18.6, "200 eV": 14.5, "500 eV": 8.43, "1000 eV": 5.09}, "its_peak": {"eV": 72, "Å²": 19.2}, "BEB_rate_coefficient_for_Maxwellian_electrons_m³_per_s": {"kT = 2 eV": 5.4e-16, "kT = 3 eV": 4.1e-15, "kT = 5 eV": 2.6e-14, "kT = 10 eV": 1.3e-13}, "agreement": "Its first level, at 8.61 eV, is 3% above ωB97M-V's vertical ionisation energy. Its peak is 11% above that on Hartree–Fock's levels, and its rate at kT = 3 eV is 9% above theirs."}, "in_ωB97M-V": {"dipole_moment_D": 0.52, "mean_polarisability_Å³": 13.6}, "atoms_in_ωB97X-D3(BJ)_Å": "C 0.000 0.000 0.000; C 0.270 0.495 -1.217; C -0.801 0.653 -2.270; C 1.620 0.963 -1.615; C 2.797 0.336 -1.444; C 2.960 -1.020 -0.805; C 4.082 0.971 -1.917; H -1.009 -0.333 0.265; H 0.771 -0.069 0.772; H -0.881 1.707 -2.586; H -1.785 0.327 -1.902; H -0.551 0.068 -3.171; H 1.634 1.924 -2.148; H 2.009 -1.564 -0.734; H 3.374 -0.925 0.214; H 3.677 -1.627 -1.383; H 4.793 1.076 -1.080; H 4.575 0.338 -2.674; H 3.913 1.967 -2.353", "run_times": ["ωB97X-D3(BJ) relaxations of a neutral species, with its vibrations, and its single points in four functionals and with spin–orbit coupling, and its ions at that structure, its Hartree–Fock orbitals and its dipole in small fields, in PySCF (19 atoms): 571 s on 8 vCPUs (AMD EPYC).", "ωB97X-D3(BJ) single points of a neutral and its cation, with the neutral's Hartree–Fock orbitals and G0W0 levels, in PySCF (19 atoms): 60 s on 8 vCPUs (Intel Xeon)."]}